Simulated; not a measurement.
{"formula": "Bi2ZnB2O7", "space_group": "Pba2", "property": "relaxed structure and ground state", "method": {"name": "AM05", "program": "VASP 6.6.1", "in_general": "The crystal is relaxed with density functional theory in VASP, a plane-wave PAW code, using AM05, a GGA functional, with spin. DFT starts from a learned potential's guess (PET-MAD or PET-OMat) where that lies near the starting structure, and from the starting structure too where the guess goes far. A few collinear magnetic orders are tried wherever a moment survives, and the relaxation keeps the starting symmetry unless such an order lowers it. All this is at 0 K, for perfectly ordered crystals, without zero-point energy, spin–orbit coupling, a Hubbard U or long-range dispersion forces. VASP gives the energies, forces and stresses, and our own optimiser moves the atoms and the cell, with the stress corrected for the finite cutoff.", "caveats": ["Spin–orbit coupling, which is left out, may narrow this gap. In our tests on 266 insulators with bismuth, pooled over methods from PBE and r²SCAN to hybrids and G₀W₀, it took 0.45 eV off the gap in the median, and up to 1.7."]}, "values": {"volume_Å3_per_atom": 12.18, "density_g_per_cm3": 7.01, "band_gap_eV": 2.54, "least_direct_gap_eV": 2.71, "magnetic_order": "none"}, "structure": {"cell": {"a": 10.829, "b": 11.003, "c": 4.907}, "sites": [["Bi", "4c", 0.0157, 0.1866, 0], ["Bi", "4c", 0.1787, 0.5321, -0.0039], ["Zn", "4c", 0.2423, 0.2591, 0.5092], ["B", "4c", 0.0135, 0.6277, 0.4522], ["B", "4c", 0.1163, 0.9794, 0.4982], ["O", "2a", 0, 0, 0.6215], ["O", "2b", 0, 0.5, 0.3608], ["O", "4c", 0.0198, 0.6411, 0.7483], ["O", "4c", 0.0889, 0.2994, 0.3275], ["O", "4c", 0.1283, 0.6746, 0.3096], ["O", "4c", 0.1358, 0.0209, 0.2413], ["O", "4c", 0.1972, 0.9142, 0.6505], ["O", "4c", 0.1999, 0.1729, 0.8378]], "relaxed_in": "AM05", "starting_structure": "a measured one from the Crystallography Open Database", "before_relaxation": {"space_group": "Pba2", "cell": {"a": 10.823, "b": 11.016, "c": 4.884}, "sites": [["Bi", "4c", 0.0155, 0.1881, 0], ["Bi", "4c", 0.1813, 0.5331, 0.002], ["Zn", "4c", 0.2403, 0.2593, 0.5101], ["B", "4c", 0.0143, 0.626, 0.4534], ["B", "4c", 0.1162, 0.9792, 0.4934], ["O", "2a", 0, 0, 0.6204], ["O", "2b", 0, 0.5, 0.3654], ["O", "4c", 0.0214, 0.6423, 0.7556], ["O", "4c", 0.0863, 0.3003, 0.3263], ["O", "4c", 0.1303, 0.672, 0.3135], ["O", "4c", 0.1362, 0.0229, 0.2442], ["O", "4c", 0.1957, 0.912, 0.6478], ["O", "4c", 0.1997, 0.1749, 0.8457]]}}, "measured": ["Measured at an unlisted temperature: a = 10.823 Å, b = 11.016 Å and c = 4.884 Å (Li et al., Crystal Growth & Design, 2009; COD 4509555). The relaxed volume is 0.4% larger. In the measured cell, the relaxed fractional coordinates put every atom within 0.04 Å of its measured place."], "notes_on_the_results": {"notes": ["Relaxed Bi₂ZnB₂O₇: space group Pba2, 48 atoms in the primitive cell, 12.18 Å³ per atom, 7.01 g/cm³", "Neighbours: Bi1 has 6 O at 2.15 to 2.77 Å [2 more O at 3.05 to 3.08 Å]. Bi2 has 6 O at 2.17 to 2.66 Å [2 more O at 3.12 to 3.18 Å]. Zn has 4 O at 1.93 to 1.96 Å [ZnO₄ tetrahedron, angles 102 to 120°]. B1 has 4 O at 1.46 to 1.52 Å. B2 has 3 O (2 at 1.36 and 1 at 1.42 Å). O1 and O2 have 2 B at 1.42 to 1.48 Å (129 to 145° apart) and 2 Bi at 2.66 to 2.77 Å. O3 and O6 have 1 B at 1.36 to 1.46 Å and 2 Bi at 2.30 to 2.53 Å. O4 has 1 B at 1.50 Å, 1 Zn at 1.94 Å (B–O–Zn 125°) and 1 Bi at 2.18 Å. O5 has 1 B at 1.52 Å, 1 Zn at 1.95 Å (B–O–Zn 121°) and 2 Bi at 2.26 and 2.66 Å. O7 has 1 B at 1.36 Å, 1 Zn at 1.96 Å (B–O–Zn 119°) and 1 Bi at 2.52 Å. O8 has 1 Zn at 1.93 Å and 2 Bi at 2.15 and 2.17 Å. The shortest Bi–B distance is 3.03 Å, Bi–Zn 3.53 Å and Bi–Bi 3.72 Å.", "Elemental O couldn't be calculated in AM05, so there is no formation energy.", "Magnetism: no moments survive from a start with parallel spins.", "Band gap (AM05): 2.54 eV, indirect, from Γ to the zone-boundary point k = (0, 0, 0.5). The least direct gap is 2.71 eV, at the zone-boundary point k = (0, 0, 0.5). Spin–orbit coupling, which is left out, may narrow this gap. In our tests on 266 insulators with bismuth, pooled over methods from PBE and r²SCAN to hybrids and G₀W₀, it took 0.45 eV off the gap in the median, and up to 1.7. Here k is in the reciprocal axes of the conventional cell."]}, "run_times": {"this_calculation": ["The learned potential PET-MAD, first guess at the structure, which DFT may not use (48 atoms): 22 s on 4 vCPUs (AMD EPYC).", "VASP, AM05 single point, 2 runs (48 atoms): 6.1 min (8 k-points, spin-polarised, light settings) and 7.7 min (32 k-points) on 32 vCPUs (AMD EPYC).", "The learned potential PET-OMat, finite-difference Hessian to precondition DFT's relaxation (48 atoms): 18 s on 4 vCPUs (AMD EPYC).", "VASP, AM05 relaxation (48 atoms, 8 k-points, 3 steps): 10 min on 32 vCPUs (AMD EPYC).", "VASP, AM05 single point with band energies (48 atoms, 16 k-points, bands at 70 k-points): 25 min on 32 vCPUs (AMD EPYC).", "Together these used 26 vCPU-hours."]}}